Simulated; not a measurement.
{"formula": "NaCoFeF6", "space_group": "P-31c", "property": "magnetic ground state among collinear orders", "method": {"name": "r²SCAN+U (U = 2.3 eV on Co and 2.5 eV on Fe)", "program": "dft", "known_error": "On oxides and halides with a U in our tests, it told rightly whether a magnet has a net moment or is an antiferromagnet in 158 of 184, missed measured ordered moments by 0.3 μB on average, and gave an order to 10 of 11 that really have none. Its competing phases and elements may have used any of our builds. Put on one zero, their energies agreed within 0.13 meV per atom in nine of ten, but about one magnetic run in fifty ended in another state."}, "notes": ["The moments are spins alone, and a site's is that within a sphere whose radius is about 0.4 of its atom's shortest bond.", "In our tests on five chlorides and bromides, the gap in r²SCAN with a U was up to 1.5 eV too narrow. We have tested no fluoride, whose gap may be several eV too narrow."], "caution": "Some of these results are doubtful; see the notes after them.", "values": {"magnetic_order": "antiferromagnetic", "kind_of_order_is_decided_in_this_method": false, "net_moment_μB_per_formula_unit": 0.0, "site_moments_μB": {"Co": [2.65, -2.65], "Fe": [4.1, -4.1], "F": [0.12, -0.12]}, "list_of_orders": [{"order": "the ground state's order (spins opposed in none of the Co–Fe pairs at 3.04 Å and all at 4.78 Å)", "energy_meV_per_magnetic_atom": -0.2}, {"order": "spins opposed in none of the Co–Fe pairs at 3.04 Å and half at 4.78 Å", "energy_meV_per_magnetic_atom": -0.1}, {"order": "parallel spins", "energy_meV_per_magnetic_atom": 0}, {"order": "spins opposed in 1/3 of the Co–Fe pairs at 3.04 Å and none at 4.78 Å", "energy_meV_per_magnetic_atom": 0.6}, {"order": "Co opposed to Fe (spins opposed in all of the Co–Fe pairs at 3.04 Å and all at 4.78 Å)", "energy_meV_per_magnetic_atom": 2.3}]}, "structure": {"cell": {"a": 5.273, "c": 9.562}, "sites": [["Na", "2b", 0, 0, 0], ["Co", "2c", "1/3", "2/3", 0.25], ["Fe", "2d", "2/3", "1/3", 0.25], ["F", "12i", 0.0144, 0.3647, 0.64]], "relaxed_in": "r²SCAN+U (U = 2.3 eV on Co and 2.5 eV on Fe)", "starting_structure": "a calculated one from the Alexandria database"}, "ground_state": {"method": "r²SCAN+U", "program": "dft", "energy_above_hull_meV_per_atom": 17}, "notes_on_the_results": {"notes": ["By their coarse meshes of k-points, the list's energies can be several meV off.", "The magnetic order is undecided, since the lowest states are too close to rank with confidence. One of them has a net moment of 8.0 μB per formula unit, and the values are for another. Spins are parallel out to 3.04 Å, and opposed in all of the Co–Fe pairs at 4.78 Å and in none of the Co–Co pairs at 5.27 Å. The spins form alternating (001) layers, 4.8 Å apart.", "This is the lowest state found from 15 collinear starts. The list's distances and energies, per Co or Fe atom, are from rougher runs with fewer k-points, on the structure relaxed from parallel spins. With the full k-points, and relaxed only where that promised a gain, this state lies 0.2 meV per Co or Fe atom below parallel spins. Relaxing this order promised next to no gain, so its structure is the one to which the parallel start relaxed. In the rougher runs, an opposed order at +0.6 meV per Co or Fe atom has a gap in r²SCAN+U that is 0.06 eV wider than parallel spins'. The list leaves out further states, from +0.7 up.", "The electrons with a U may settle in several states, and this is the lowest that a search found in this cell."]}}